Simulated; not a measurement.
{"material": "LaRu₂ on AlP(001)", "family": "metallic compounds on III–V and II–VI semiconductors", "design": {"semiconductor": "AlP", "face": "(001)", "contact": "LaRu2"}, "name": "LaRu₂ on AlP(001)", "semiconductor": "AlP", "semiconductor_face": "(001)", "contact": "LaRu2", "contact_structure": "relaxed from COD 1523459", "contact_space_group": "Fd-3m", "spin": "none, so any magnetic order is left out", "terminating_element": null, "segregated_element": null, "method": "Periodic cells of alternating semiconductor and contact, each with two interfaces and its own orientation of the contact, which takes the strain. The learned potential PET-MAD chose each cell's endings and arrangement. Our DFT code then relaxed all but the semiconductor's middle in r²SCAN (PAW, 480 eV). A barrier joins r²SCAN's Fermi level to the bulk's HSE06 band edges through the electrostatic potential in that middle, with spin–orbit coupling in the valence edge. It and the interface energy are means of the cell's two interfaces. The interface energy is against the bulk semiconductor and the strained contact, whose strain energy is the learned potential's, at the chemical potentials given, which are in the middle of any range that is left free, and against the pure element for any added atoms. That with no reservoir has each cell at the potentials that favour it least, of those that the two crystals allow. A relaxation has settled once its forces are under 0.12 eV/Å and the next step promises under 0.03 eV, or once they are under 0.35 eV/Å and two steps have gained under 0.03 eV.", "check_against_measurements": {"summary": "This method failed its comparison with measurements on such contacts. Against 47 published barriers of cleanly laid contacts on III–V crystals, nearly all pure metals and two on an antimony-covered face, it was 0.30 eV off (root mean square), and 0.19 eV too low on average. The difference between two contacts on one crystal was 0.22 eV off, which is worse than the 0.17 eV of predicting none, though the difference between two semiconductors under one metal did beat that. These compounds, the ordered alloys and interface energies are unchecked. So these values are this method's, and aren't known to be a real contact's.", "properties": {}}, "notes": ["every interface is clean and at 0 K; the search lets the outer 3 to 4 Å of each crystal mix, which for a reactive metal can take up most or all of the contact, as that may be only 11 Å thick", "the search is short and can miss the lowest arrangement, and the barriers have no image lowering or band bending", "the k-mesh is shifted to leave out the zone's centre, so states at a band's very edge aren't sampled; a negative barrier means that the Fermi level lies in the band, and its size is rough", "VASP supplied the band edges' small steps from the k-mesh to the true extrema, and the spin–orbit shift"], "caution": "Some of these results are doubtful; see the notes after them.", "electron_barrier_eV": 0.36, "hole_barrier_eV": 1.9, "hse06_band_gap_eV": 2.26, "interface_energy_J_per_m2": -0.99, "interface_energy_with_no_reservoir_J_per_m2": -0.69, "values_are": "means over the cells", "cells_without_a_result": 0, "barrier_standard_error_eV": 0.14, "barrier_standard_error_is": "from the 0.14 eV by which such a contact's cells usually scatter", "chemical_potentials_against_the_elements_eV": {"Al": -0.75, "P": -0.75, "La": -0.15, "Ru": -0.08}, "cells": [{"contact_face": "(100)", "contact_strains_percent": [0.8, 0.8], "area_angstrom2": 59.9, "formula": "Al34La20P36Ru30", "electron_barrier_eV": 0.36, "hole_barrier_eV": 1.9, "interface_energy_J_per_m2": -0.99, "rough_electron_barriers_at_the_semiconductors_upper_and_lower_faces_from_the_field_in_its_middle_eV": [0.46, 0.25], "k_mesh": [4, 4, 1], "largest_force_eV_per_angstrom": 0.114, "relaxation_settled": true, "thickest_mixed_layer_angstrom": 3.7, "contact_atoms": 50, "contact_atoms_over_3.6_angstrom_from_the_semiconductors": 23, "structure_from_the_learned_potential": {"lattice_angstrom": [[7.738, 0.0, 0.0], [0.0, 7.738, 0.0], [1.677, -1.218, 39.97]], "species": ["Ru", "Ru", "Ru", "Ru", "La", "La", "Ru", "Al", "Al", "La", "La", "P", "Ru", "Ru", "P", "P", "Ru", "P", "La", "La", "Al", "Al", "Al", "Al", "P", "P", "P", "P", "Al", "Al", "Al", "Al", "P", "P", "P", "P", "Al", "Al", "Al", "Al", "P", "P", "P", "P", "Al", "Al", "Al", "Al", "P", "P", "P", "P", "Al", "Al", "Al", "Al", "P", "P", "P", "P", "Al", "Al", "Al", "Al", "P", "P", "P", "P", "Al", "Al", "Al", "Al", "P", "P", "P", "P", "Al", "Al", "Al", "Al", "La", "La", "Ru", "P", "Ru", "P", "Ru", "P", "P", "La", "La", "Ru", "Ru", "Ru", "La", "La", "Ru", "Ru", "Ru", "Ru", "La", "La", "Ru", "Ru", "Ru", "Ru", "La", "La", "Ru", "Ru", "Ru", "Ru", "La", "La", "Ru", "Ru", "Ru", "Ru", "La", "La"], "cartesian_positions_angstrom": [[4.376, 1.363, -15.662], [2.475, 7.285, -15.527], [0.358, 5.051, -15.516], [6.178, 3.106, -15.507], [1.123, 2.366, -14.834], [5.198, 6.226, -14.717], [2.244, 5.492, -13.95], [6.309, 1.138, -13.472], [0.507, 7.124, -13.223], [3.737, 2.722, -13.243], [6.98, 4.155, -12.318], [4.092, 5.437, -12.195], [5.795, 6.985, -11.575], [1.811, 5.19, -11.366], [5.459, 1.643, -11.12], [1.704, 2.763, -11.119], [0.009, 1.199, -11.036], [0.155, 6.674, -10.706], [3.062, 0.016, -10.511], [3.896, 3.867, -9.702], [6.207, 6.089, -9.048], [6.366, 1.839, -8.884], [1.208, 1.926, -8.838], [1.283, 5.652, -8.838], [5.9, 3.956, -7.636], [1.935, 7.684, -7.614], [1.892, 3.798, -7.465], [5.77, 0.05, -7.476], [3.929, 3.868, -6.162], [3.825, 0.001, -6.154], [-0.022, 3.872, -6.106], [0.004, -0.001, -6.169], [3.869, 5.804, -4.788], [3.869, 1.935, -4.788], [0.0, 5.804, -4.788], [0.0, 1.935, -4.788], [5.804, 1.935, -3.42], [5.804, 5.804, -3.42], [1.935, 1.935, -3.42], [1.935, 5.804, -3.42], [5.804, 3.869, -2.052], [5.804, 0.0, -2.052], [1.935, 3.869, -2.052], [1.935, 0.0, -2.052], [0.0, 0.0, -0.684], [0.0, 3.869, -0.684], [3.869, 0.0, -0.684], [3.869, 3.869, -0.684], [0.0, 1.935, 0.684], [0.0, 5.804, 0.684], [3.869, 1.935, 0.684], [3.869, 5.804, 0.684], [1.935, 5.804, 2.052], [1.935, 1.935, 2.052], [5.804, 5.804, 2.052], [5.804, 1.935, 2.052], [1.935, 0.0, 3.42], [1.935, 3.869, 3.42], [5.804, 0.0, 3.42], [5.804, 3.869, 3.42], [3.869, 3.869, 4.788], [3.869, 0.0, 4.788], [7.738, 3.869, 4.788], [7.738, 0.0, 4.788], [3.879, 5.806, 6.181], [3.882, 1.93, 6.166], [7.724, 5.817, 6.187], [7.73, 1.925, 6.147], [1.927, 1.906, 7.485], [1.937, 5.79, 7.518], [5.819, 1.923, 7.533], [5.799, 5.863, 7.575], [1.8, 3.812, 8.873], [5.791, 3.856, 8.898], [2.015, 0.012, 8.917], [5.907, 0.078, 9.041], [3.795, 3.269, 10.126], [3.884, 0.695, 10.354], [7.607, 3.206, 10.45], [0.287, 0.712, 10.492], [1.912, 5.691, 11.044], [5.69, 5.799, 11.108], [3.645, 2.337, 12.386], [3.89, 7.608, 12.65], [7.521, 4.188, 12.802], [1.43, 2.636, 12.879], [1.585, 0.305, 12.868], [5.273, 3.854, 13.22], [0.043, 6.366, 13.314], [6.508, 1.22, 13.644], [2.734, 5.077, 14.222], [5.754, 5.96, 14.398], [3.73, 0.26, 14.914], [1.869, 2.142, 15.087], [4.818, 2.918, 15.919], [0.951, 7.124, 15.979], [0.104, 1.99, 16.857], [3.955, 6.002, 16.735], [2.123, 3.908, 16.936], [5.825, 0.127, 16.657], [3.063, 0.997, 17.966], [6.959, 4.836, 17.372], [5.951, 2.059, 18.711], [2.029, 5.878, 18.679], [4.059, 3.969, 18.652], [0.068, 0.057, 18.688], [5.068, 6.748, 19.506], [1.139, 2.993, 19.698], [4.081, 1.955, 20.61], [0.137, 5.786, 20.494], [6.058, 3.961, 20.518], [2.129, -0.018, 20.606], [7.011, 0.932, 21.434], [3.16, 4.858, 21.476], [2.058, 2.053, 22.45], [5.909, 5.914, 22.442], [0.12, 3.857, 22.505], [4.053, 0.086, 22.388], [1.23, 6.654, 23.345], [5.074, 2.938, 23.316]]}, "structure_relaxed_in_r2scan": {"lattice_angstrom": [[7.738, 0.0, 0.0], [0.0, 7.738, 0.0], [1.794, -1.17, 40.034]], "species": ["Ru", "Ru", "Ru", "Ru", "La", "La", "Ru", "Al", "Al", "La", "La", "P", "Ru", "Ru", "P", "P", "Ru", "P", "La", "La", "Al", "Al", "Al", "Al", "P", "P", "P", "P", "Al", "Al", "Al", "Al", "P", "P", "P", "P", "Al", "Al", "Al", "Al", "P", "P", "P", "P", "Al", "Al", "Al", "Al", "P", "P", "P", "P", "Al", "Al", "Al", "Al", "P", "P", "P", "P", "Al", "Al", "Al", "Al", "P", "P", "P", "P", "Al", "Al", "Al", "Al", "P", "P", "P", "P", "Al", "Al", "Al", "Al", "La", "La", "Ru", "P", "Ru", "P", "Ru", "P", "P", "La", "La", "Ru", "Ru", "Ru", "La", "La", "Ru", "Ru", "Ru", "Ru", "La", "La", "Ru", "Ru", "Ru", "Ru", "La", "La", "Ru", "Ru", "Ru", "Ru", "La", "La", "Ru", "Ru", "Ru", "Ru", "La", "La"], "cartesian_positions_angstrom": [[4.44, 1.272, -15.678], [2.386, 7.15, -15.582], [0.296, 4.901, -15.442], [6.108, 3.043, -15.483], [1.125, 2.178, -14.861], [5.102, 6.126, -14.799], [2.146, 5.381, -13.9], [6.228, 1.012, -13.488], [0.382, 7.017, -13.307], [3.704, 2.725, -13.248], [6.926, 4.057, -12.401], [4.055, 5.354, -12.24], [5.736, 6.88, -11.554], [1.759, 5.066, -11.379], [5.427, 1.583, -11.138], [1.653, 2.679, -11.124], [-0.035, 1.098, -10.99], [0.112, 6.53, -10.77], [2.977, -0.014, -10.666], [3.9, 3.809, -9.776], [6.14, 6.124, -9.056], [6.339, 1.797, -8.896], [1.213, 1.899, -8.846], [1.265, 5.65, -8.84], [5.884, 3.936, -7.65], [1.956, 7.671, -7.637], [1.876, 3.788, -7.489], [5.798, 0.045, -7.438], [3.921, 3.867, -6.176], [3.833, -0.003, -6.166], [-0.034, 3.875, -6.125], [0.038, -0.002, -6.174], [3.869, 5.804, -4.788], [3.869, 1.935, -4.788], [0.0, 5.804, -4.788], [0.0, 1.935, -4.788], [5.804, 1.935, -3.42], [5.804, 5.804, -3.42], [1.935, 1.935, -3.42], [1.935, 5.804, -3.42], [5.804, 3.869, -2.052], [5.804, 0.0, -2.052], [1.935, 3.869, -2.052], [1.935, 0.0, -2.052], [0.0, 0.0, -0.684], [0.0, 3.869, -0.684], [3.869, 0.0, -0.684], [3.869, 3.869, -0.684], [0.0, 1.935, 0.684], [0.0, 5.804, 0.684], [3.869, 1.935, 0.684], [3.869, 5.804, 0.684], [1.935, 5.804, 2.052], [1.935, 1.935, 2.052], [5.804, 5.804, 2.052], [5.804, 1.935, 2.052], [1.935, 0.0, 3.42], [1.935, 3.869, 3.42], [5.804, 0.0, 3.42], [5.804, 3.869, 3.42], [3.869, 3.869, 4.788], [3.869, 0.0, 4.788], [7.738, 3.869, 4.788], [7.738, 0.0, 4.788], [3.879, 5.805, 6.179], [3.884, 1.931, 6.16], [7.725, 5.816, 6.182], [7.721, 1.928, 6.142], [1.924, 1.908, 7.49], [1.934, 5.79, 7.528], [5.811, 1.928, 7.559], [5.8, 5.854, 7.582], [1.802, 3.809, 8.873], [5.784, 3.867, 8.917], [2.013, 0.017, 8.91], [5.91, 0.057, 9.016], [3.791, 3.27, 10.141], [3.91, 0.712, 10.265], [7.609, 3.19, 10.424], [0.236, 0.669, 10.46], [1.917, 5.704, 11.067], [5.7, 5.803, 11.205], [3.603, 2.234, 12.39], [3.803, 7.588, 12.596], [7.516, 4.149, 12.776], [1.421, 2.617, 12.89], [1.522, 0.269, 12.93], [5.29, 3.712, 13.254], [0.136, 6.261, 13.479], [6.509, 1.114, 13.797], [2.78, 4.99, 14.31], [5.865, 5.816, 14.461], [3.808, 0.155, 14.873], [1.873, 2.099, 15.109], [4.818, 2.842, 15.974], [1.115, 7.076, 16.092], [0.074, 1.888, 16.843], [4.139, 5.878, 16.814], [2.108, 3.856, 16.967], [5.859, 0.024, 16.681], [3.126, 0.945, 18.013], [6.99, 4.821, 17.452], [6.02, 2.039, 18.75], [2.083, 5.796, 18.75], [4.136, 3.9, 18.64], [0.129, 0.009, 18.765], [5.083, 6.728, 19.619], [1.189, 2.902, 19.688], [4.132, 1.884, 20.681], [0.172, 5.707, 20.478], [6.143, 3.907, 20.563], [2.181, -0.055, 20.678], [7.062, 0.904, 21.502], [3.157, 4.789, 21.485], [2.098, 1.953, 22.507], [5.976, 5.848, 22.464], [0.23, 3.798, 22.558], [4.125, -0.02, 22.491], [1.264, 6.587, 23.362], [5.062, 2.899, 23.318]]}}], "notes_on_the_results": {"notes": ["in its cell the two crystals have mixed, so the interface isn't abrupt: the barrier there is that of the mixed layer found, and not of the contact's own crystal and face, and the interface energy includes the heat of that reaction, as far as this thin cell and short search let it go", "the search could add or remove atoms at the chemical potentials given, as if from a reservoir, and the interface energy includes what that gained; had the two crystals been their only source, with pure elements left over, the same cells would give −0.69 J/m², or less if those elements reacted in turn", "the learned potential has this contact's own cell up to 5% from r²SCAN's, so its choice of cells, and the strain energy that the interface energy rests on, are less sure"]}, "run_times": ["structure search with the learned potential PET-MAD, 3 runs (114 to 134 atoms): 583 to 866 s each on 16 vCPUs (AMD EPYC).", "r²SCAN relaxation in our DFT code (120 atoms): 215 s on 16 vCPUs (AMD EPYC).", "r²SCAN single point in our DFT code (120 atoms): 573 s on 16 vCPUs (AMD EPYC)."]}